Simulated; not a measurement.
{"formula": "KCl", "space_group": "Fm-3m", "property": "the optical frequencies, with the atoms that move in each", "method": {"name": "lattice dynamics at Γ, starting from the crystal as relaxed in PBE", "program": "our DFT code", "run_in": "PBE", "as_run": ["Our DFT code calculated the vibrations at Γ by perturbation theory in PBE, for the relaxed crystal."], "in_general": "The harmonic frequencies at the zone centre of the primitive cell are calculated in the ground state's own method and magnetic order, for a metal or an insulator. They leave out the longitudinal shift, anharmonicity and the rest of the zone, so they can't show that a crystal is stable. Against 15 or more crystals' measurements, r²SCAN's and HSE06's highest frequency was typically 2 or 3% off, more if soft. Our DFT code gives the force constants, or VASP the forces on displaced atoms, from which our own scripts take them. The scripts impose the crystal's symmetry and the acoustic sum rule, and find the modes."}, "notes": ["Our DFT code calculated the vibrations at Γ by perturbation theory in PBE, for the relaxed crystal."], "structure": {"cell": {"a": 6.378}, "sites": [["K", "4a", 0, 0, 0], ["Cl", "4b", 0.5, 0.5, 0.5]], "relaxed_in": "PBE", "starting_structure": "a measured one from the Crystallography Open Database"}, "values": {"lowest_optical_vibration_at_Γ_in_cm⁻¹": 126, "highest_vibration_at_Γ_without_the_longitudinal_shift_in_cm⁻¹": 126}, "notes_on_the_results": {"notes": ["Optical vibrations at Γ in cm⁻¹: 126 (×3). Its kinetic energy is 52% Cl and 48% K. In a polar crystal these are the transverse frequencies.", "Each element's frequency in cm⁻¹, if one of its atoms moved in every primitive cell, all in step, with the other atoms held, as a root mean square over sites and directions: K 87 and Cl 91. The root mean square of all the frequencies at Γ, with the three acoustic ones as zero, is 89 cm⁻¹."]}, "run_times": {"this_calculation": ["Our DFT code, PBE DFPT Γ-point phonons with their ground state (2 atoms, 5×5×5 k-mesh): 4 s on 4 vCPUs (Intel Xeon)."]}}